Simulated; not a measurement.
{"material": "amorphous La₀.₈Ga₀.₂O₁.₅ on 4H-SiC", "family": "amorphous insulators on GaN and silicon carbide", "design": {"channel": "4H-SiC", "host": "La", "guest": "Ga", "share": 0.2, "nitrogen": 0}, "what": "one periodic stack of amorphous La₀.₈Ga₀.₂O₁.₅ and 4H-SiC(0001), with two interfaces", "formula": "Ga7La29C120H24O66Si120", "method": "Quenched from the melt with the learned potential PET-MAD, and partly relaxed in r²SCAN with the channel's inner planes held. The barriers use this stack's line-up, HSE06 edges for the channel, and dielectric-dependent PBE0 edges for the vibrating glass. The channel is two mirrored halves, whose backs are capped with hydrogen and face each other across a gap.", "check_against_measurements": {"summary": "Barriers for holes were compared with 18 photoemission values from three groups, mostly of simple oxides on GaN. A change of insulator within one group's values was 0.63 eV off, against 1.03 eV for predicting no change, but among the metal oxides alone it was hardly better than predicting no change. Barriers for electrons failed the same check (1.6 eV off, no better than no change), and oxynitrides, the interface's own dipole and the other properties are unchecked.", "properties": {"barrier for holes": {"bar": "missed, with an error in a change of 0.63 eV, where 0.5 was allowed and predicting no change gives 1.03", "least_change_taken_as_resolved": "0.65 eV"}}, "failed": {"barrier for electrons": "an error in a change of 1.63 eV, against a bar of 0.50 and 1.60 for predicting no change"}}, "known_limit": "Against 12 measured cases on GaN and SiC, ten of this method's conduction edges were within about 0.8 eV, as often high as low. MgO's was about 3 eV too low, and that of an oxide of Al and Ti 1.5 eV too high. So a change in the barrier for electrons between insulators was no better than predicting none.", "caveats": ["By our own rule, a cell is partly crystallised if its cations' strongest Bragg peak is over half a perfect crystal's. Glassy ones have 0.15 to 0.4 of it, and some lie between.", "The hybrid's gaps of these glasses can miss those of real films by about 2 eV either way. Silica's is 9.9 eV against a measured 8.9 (Afanas'ev and Stesmans, 2000), and MgO's barriers on GaN are 2.3 eV for holes and 0.1 for electrons, against a measured 1.2 and 2.8 (Supardan and colleagues, 2019)."], "quench_ps": 13.8, "partly_crystallised": false, "strongest_bragg_peak_of_the_cations": 0.481, "barriers_ev": {"electrons": 0.06, "holes": 1.972}, "r2scan_gap_at_one_k_point_ev": 1.507, "largest_force_left_ev_angstrom": 0.12, "structure_from_learned_potential": {"lattice_angstrom": [[9.228, 5.328, 0.0], [-9.228, 5.328, 0.0], [0.0, 0.0, 46.293]], "sites_fractional": [["Si", 0.0032, 0.5002, 0.5947], ["Si", 0.1703, 0.8359, 0.592], ["Si", 0.9983, 0.9947, 0.5928], ["Si", 0.1655, 0.3297, 0.5934], ["Si", 0.3357, 0.6727, 0.5932], ["Si", 0.3324, 0.1653, 0.5843], ["Si", 0.4957, 0.4993, 0.5918], ["Si", 0.666, 0.834, 0.5946], ["Si", 0.5032, 0.0075, 0.5908], ["Si", 0.6671, 0.3365, 0.5916], ["Si", 0.8379, 0.6686, 0.5922], ["Si", 0.8336, 0.1675, 0.5937], ["C", 0.1675, 0.6675, 0.5791], ["C", 0.3342, 0.9997, 0.5764], ["C", 0.1635, 0.1646, 0.578], ["C", 0.3302, 0.5006, 0.5791], ["C", 0.5023, 0.8372, 0.5789], ["C", 0.5, 0.3351, 0.5772], ["C", 0.6665, 0.6665, 0.5794], ["C", 0.8331, 0.9995, 0.5796], ["C", 0.6705, 0.1715, 0.578], ["C", 0.8363, 0.5009, 0.579], ["C", 0.0026, 0.8337, 0.5779], ["C", 0.0013, 0.3329, 0.5795], ["Si", 0.1663, 0.6662, 0.5383], ["Si", 0.3332, 0.9992, 0.5363], ["Si", 0.1653, 0.1663, 0.537], ["Si", 0.3322, 0.5004, 0.5381], ["Si", 0.5007, 0.8338, 0.5381], ["Si", 0.5005, 0.3341, 0.5366], ["Si", 0.6667, 0.6672, 0.5383], ["Si", 0.8327, 0.9995, 0.5385], ["Si", 0.6682, 0.1677, 0.5376], ["Si", 0.8345, 0.5002, 0.5381], ["Si", 0.0001, 0.8331, 0.5376], ["Si", 0.0002, 0.3336, 0.5385], ["C", 0.1667, 0.5, 0.5241], ["C", 0.3333, 0.8333, 0.5241], ["C", 0.1667, 1.0, 0.5241], ["C", 0.3333, 0.3333, 0.5241], ["C", 0.5, 0.6667, 0.5241], ["C", 0.5, 0.1667, 0.5241], ["C", 0.6667, 0.5, 0.5241], ["C", 0.8333, 0.8333, 0.5241], ["C", 0.6667, 1.0, 0.5241], ["C", 0.8333, 0.3333, 0.5241], ["C", 0.0, 0.6667, 0.5241], ["C", 0.0, 0.1667, 0.5241], ["Si", 0.1667, 0.5, 0.4832], ["Si", 0.3333, 0.8333, 0.4832], ["Si", 0.1667, 1.0, 0.4832], ["Si", 0.3333, 0.3333, 0.4832], ["Si", 0.5, 0.6667, 0.4832], ["Si", 0.5, 0.1667, 0.4832], ["Si", 0.6667, 0.5, 0.4832], ["Si", 0.8333, 0.8333, 0.4832], ["Si", 0.6667, 1.0, 0.4832], ["Si", 0.8333, 0.3333, 0.4832], ["Si", 0.0, 0.6667, 0.4832], ["Si", 0.0, 0.1667, 0.4832], ["C", 0.1667, 0.6667, 0.4696], ["C", 0.3333, 0.0, 0.4696], ["C", 0.1667, 0.1667, 0.4696], ["C", 0.3333, 0.5, 0.4696], ["C", 0.5, 0.8333, 0.4696], ["C", 0.5, 0.3333, 0.4696], ["C", 0.6667, 0.6667, 0.4696], ["C", 0.8333, 0.0, 0.4696], ["C", 0.6667, 0.1667, 0.4696], ["C", 0.8333, 0.5, 0.4696], ["C", 0.0, 0.8333, 0.4696], ["C", 0.0, 0.3333, 0.4696], ["Si", 0.1667, 0.6667, 0.4288], ["Si", 0.3333, 0.0, 0.4288], ["Si", 0.1667, 0.1667, 0.4288], ["Si", 0.3333, 0.5, 0.4288], ["Si", 0.5, 0.8333, 0.4288], ["Si", 0.5, 0.3333, 0.4288], ["Si", 0.6667, 0.6667, 0.4288], ["Si", 0.8333, 0.0, 0.4288], ["Si", 0.6667, 0.1667, 0.4288], ["Si", 0.8333, 0.5, 0.4288], ["Si", 0.0, 0.8333, 0.4288], ["Si", 0.0, 0.3333, 0.4288], ["C", 1.0, 0.5, 0.4153], ["C", 0.1667, 0.8333, 0.4153], ["C", 0.0, 0.0, 0.4153], ["C", 0.1667, 0.3333, 0.4153], ["C", 0.3333, 0.6667, 0.4153], ["C", 0.3333, 0.1667, 0.4153], ["C", 0.5, 0.5, 0.4153], ["C", 0.6667, 0.8333, 0.4153], ["C", 0.5, 1.0, 0.4153], ["C", 0.6667, 0.3333, 0.4153], ["C", 0.8333, 0.6667, 0.4153], ["C", 0.8333, 0.1667, 0.4153], ["Si", 1.0, 0.5, 0.3744], ["Si", 0.1667, 0.8333, 0.3744], ["Si", 0.0, 0.0, 0.3744], ["Si", 0.1667, 0.3333, 0.3744], ["Si", 0.3333, 0.6667, 0.3744], ["Si", 0.3333, 0.1667, 0.3744], ["Si", 0.5, 0.5, 0.3744], ["Si", 0.6667, 0.8333, 0.3744], ["Si", 0.5, 1.0, 0.3744], ["Si", 0.6667, 0.3333, 0.3744], ["Si", 0.8333, 0.6667, 0.3744], ["Si", 0.8333, 0.1667, 0.3744], ["C", 0.1667, 0.6667, 0.3608], ["C", 0.3333, 0.0, 0.3608], ["C", 0.1667, 0.1667, 0.3608], ["C", 0.3333, 0.5, 0.3608], ["C", 0.5, 0.8333, 0.3608], ["C", 0.5, 0.3333, 0.3608], ["C", 0.6667, 0.6667, 0.3608], ["C", 0.8333, 0.0, 0.3608], ["C", 0.6667, 0.1667, 0.3608], ["C", 0.8333, 0.5, 0.3608], ["C", 0.0, 0.8333, 0.3608], ["C", 0.0, 0.3333, 0.3608], ["H", 0.1667, 0.6667, 0.3377], ["H", 0.3333, 0.0, 0.3377], ["H", 0.1667, 0.1667, 0.3377], ["H", 0.3333, 0.5, 0.3377], ["H", 0.5, 0.8333, 0.3377], ["H", 0.5, 0.3333, 0.3377], ["H", 0.6667, 0.6667, 0.3377], ["H", 0.8333, 0.0, 0.3377], ["H", 0.6667, 0.1667, 0.3377], ["H", 0.8333, 0.5, 0.3377], ["H", 0.0, 0.8333, 0.3377], ["H", 0.0, 0.3333, 0.3377], ["Si", 0.9948, 0.5003, 0.0002], ["Si", 0.163, 0.8326, 0.0], ["Si", 0.0038, 0.0074, 0.9991], ["Si", 0.1637, 0.3383, 0.0017], ["Si", 0.3335, 0.669, 0.0009], ["Si", 0.3358, 0.1644, 0.0002], ["Si", 0.4949, 0.4945, 0.9988], ["Si", 0.6684, 0.8348, 0.9979], ["Si", 0.5032, 0.0003, 0.0007], ["Si", 0.6655, 0.331, 0.9987], ["Si", 0.8304, 0.6656, 0.9994], ["Si", 0.833, 0.1666, 0.9991], ["C", 0.1643, 0.6665, 0.0136], ["C", 0.3329, 0.9976, 0.0138], ["C", 0.1708, 0.1719, 0.0133], ["C", 0.3333, 0.5019, 0.0142], ["C", 0.5019, 0.8335, 0.0135], ["C", 0.4996, 0.3317, 0.0133], ["C", 0.6628, 0.6648, 0.0124], ["C", 0.8339, 0.0002, 0.013], ["C", 0.667, 0.1667, 0.0137], ["C", 0.8303, 0.4995, 0.0135], ["C", 0.9981, 0.8352, 0.0131], ["C", 0.9966, 0.3345, 0.0142], ["Si", 0.1661, 0.6666, 0.0544], ["Si", 0.3333, 0.9996, 0.0545], ["Si", 0.1675, 0.1675, 0.0543], ["Si", 0.3338, 0.5004, 0.0546], ["Si", 0.5009, 0.8334, 0.0542], ["Si", 0.5001, 0.3332, 0.0541], ["Si", 0.6659, 0.6665, 0.0536], ["Si", 0.8331, 0.9996, 0.0538], ["Si", 0.6669, 0.1669, 0.0542], ["Si", 0.8326, 0.4997, 0.0542], ["Si", 0.9993, 0.8336, 0.054], ["Si", 0.9989, 0.3334, 0.0546], ["C", 0.1667, 0.5, 0.0679], ["C", 0.3333, 0.8333, 0.0679], ["C", 0.1667, 1.0, 0.0679], ["C", 0.3333, 0.3333, 0.0679], ["C", 0.5, 0.6667, 0.0679], ["C", 0.5, 0.1667, 0.0679], ["C", 0.6667, 0.5, 0.0679], ["C", 0.8333, 0.8333, 0.0679], ["C", 0.6667, 1.0, 0.0679], ["C", 0.8333, 0.3333, 0.0679], ["C", 0.0, 0.6667, 0.0679], ["C", 0.0, 0.1667, 0.0679], ["Si", 0.1667, 0.5, 0.1088], ["Si", 0.3333, 0.8333, 0.1088], ["Si", 0.1667, 1.0, 0.1088], ["Si", 0.3333, 0.3333, 0.1088], ["Si", 0.5, 0.6667, 0.1088], ["Si", 0.5, 0.1667, 0.1088], ["Si", 0.6667, 0.5, 0.1088], ["Si", 0.8333, 0.8333, 0.1088], ["Si", 0.6667, 1.0, 0.1088], ["Si", 0.8333, 0.3333, 0.1088], ["Si", 0.0, 0.6667, 0.1088], ["Si", 0.0, 0.1667, 0.1088], ["C", 0.1667, 0.6667, 0.1224], ["C", 0.3333, 0.0, 0.1224], ["C", 0.1667, 0.1667, 0.1224], ["C", 0.3333, 0.5, 0.1224], ["C", 0.5, 0.8333, 0.1224], ["C", 0.5, 0.3333, 0.1224], ["C", 0.6667, 0.6667, 0.1224], ["C", 0.8333, 0.0, 0.1224], ["C", 0.6667, 0.1667, 0.1224], ["C", 0.8333, 0.5, 0.1224], ["C", 0.0, 0.8333, 0.1224], ["C", 0.0, 0.3333, 0.1224], ["Si", 0.1667, 0.6667, 0.1632], ["Si", 0.3333, 0.0, 0.1632], ["Si", 0.1667, 0.1667, 0.1632], ["Si", 0.3333, 0.5, 0.1632], ["Si", 0.5, 0.8333, 0.1632], ["Si", 0.5, 0.3333, 0.1632], ["Si", 0.6667, 0.6667, 0.1632], ["Si", 0.8333, 0.0, 0.1632], ["Si", 0.6667, 0.1667, 0.1632], ["Si", 0.8333, 0.5, 0.1632], ["Si", 0.0, 0.8333, 0.1632], ["Si", 0.0, 0.3333, 0.1632], ["C", 1.0, 0.5, 0.1767], ["C", 0.1667, 0.8333, 0.1767], ["C", 0.0, 0.0, 0.1767], ["C", 0.1667, 0.3333, 0.1767], ["C", 0.3333, 0.6667, 0.1767], ["C", 0.3333, 0.1667, 0.1767], ["C", 0.5, 0.5, 0.1767], ["C", 0.6667, 0.8333, 0.1767], ["C", 0.5, 1.0, 0.1767], ["C", 0.6667, 0.3333, 0.1767], ["C", 0.8333, 0.6667, 0.1767], ["C", 0.8333, 0.1667, 0.1767], ["Si", 1.0, 0.5, 0.2176], ["Si", 0.1667, 0.8333, 0.2176], ["Si", 0.0, 0.0, 0.2176], ["Si", 0.1667, 0.3333, 0.2176], ["Si", 0.3333, 0.6667, 0.2176], ["Si", 0.3333, 0.1667, 0.2176], ["Si", 0.5, 0.5, 0.2176], ["Si", 0.6667, 0.8333, 0.2176], ["Si", 0.5, 1.0, 0.2176], ["Si", 0.6667, 0.3333, 0.2176], ["Si", 0.8333, 0.6667, 0.2176], ["Si", 0.8333, 0.1667, 0.2176], ["C", 0.1667, 0.6667, 0.2312], ["C", 0.3333, 0.0, 0.2312], ["C", 0.1667, 0.1667, 0.2312], ["C", 0.3333, 0.5, 0.2312], ["C", 0.5, 0.8333, 0.2312], ["C", 0.5, 0.3333, 0.2312], ["C", 0.6667, 0.6667, 0.2312], ["C", 0.8333, 0.0, 0.2312], ["C", 0.6667, 0.1667, 0.2312], ["C", 0.8333, 0.5, 0.2312], ["C", 0.0, 0.8333, 0.2312], ["C", 0.0, 0.3333, 0.2312], ["H", 0.1667, 0.6667, 0.2543], ["H", 0.3333, 0.0, 0.2543], ["H", 0.1667, 0.1667, 0.2543], ["H", 0.3333, 0.5, 0.2543], ["H", 0.5, 0.8333, 0.2543], ["H", 0.5, 0.3333, 0.2543], ["H", 0.6667, 0.6667, 0.2543], ["H", 0.8333, 0.0, 0.2543], ["H", 0.6667, 0.1667, 0.2543], ["H", 0.8333, 0.5, 0.2543], ["H", 0.0, 0.8333, 0.2543], ["H", 0.0, 0.3333, 0.2543], ["O", 0.3152, 0.9213, 0.8426], ["La", 0.0199, 0.5301, 0.7173], ["La", 0.7855, 0.4834, 0.9271], ["O", 0.3545, 0.9586, 0.9109], ["La", 0.9573, 0.102, 0.6649], ["Ga", 0.5719, 0.3764, 0.8221], ["O", 0.6659, 0.8362, 0.9626], ["Ga", 0.7918, 0.4714, 0.7732], ["O", 0.1654, 0.8402, 0.9645], ["O", 0.6809, 0.8709, 0.7467], ["O", 0.2341, 0.7895, 0.6969], ["La", 0.3909, 0.2178, 0.6493], ["O", 0.2295, 0.5249, 0.9131], ["O", 0.1566, 0.3865, 0.8055], ["O", 0.7122, 0.4333, 0.8503], ["O", 0.8297, 0.1682, 0.6288], ["O", 0.0511, 0.234, 0.8593], ["O", 0.391, 0.3542, 0.892], ["O", 0.9831, 0.333, 0.6826], ["O", 0.6499, 0.3413, 0.6263], ["La", 0.9738, 0.0914, 0.8133], ["O", 0.4736, 0.475, 0.9638], ["O", 0.1522, 0.0656, 0.9034], ["La", 0.2035, 0.7116, 0.8871], ["O", 0.4299, 0.5805, 0.7602], ["O", 0.1656, 0.3086, 0.6286], ["O", 0.7202, 0.0335, 0.6881], ["La", 0.2545, 0.2662, 0.9332], ["O", 0.4239, 0.8285, 0.7934], ["Ga", 0.3361, 0.9805, 0.9486], ["O", 0.0304, 0.5806, 0.8517], ["O", 0.156, 0.3553, 0.9664], ["Ga", 0.7051, 0.8752, 0.707], ["O", 0.6291, 0.3117, 0.79], ["O", 0.83, 0.6623, 0.9645], ["O", 0.1912, 0.8562, 0.6265], ["O", 0.1653, 0.6017, 0.7586], ["O", 0.5356, 0.7154, 0.694], ["La", 0.1715, 0.624, 0.8085], ["La", 0.3115, 0.4244, 0.8497], ["La", 0.0452, 0.8052, 0.6643], ["O", 0.8282, 0.3117, 0.9055], ["O", 0.0046, 0.9903, 0.6276], ["La", 0.507, 0.6554, 0.93], ["O", 0.2356, 0.5019, 0.7114], ["O", 0.8318, 0.1659, 0.9646], ["O", 0.0245, 0.0308, 0.9646], ["O", 0.3478, 0.2775, 0.7421], ["O", 0.5008, 0.9975, 0.9651], ["O", 0.9298, 0.6001, 0.798], ["La", 0.7723, 0.3116, 0.6639], ["O", 0.1807, 0.0723, 0.6795], ["O", 0.851, 0.6783, 0.6271], ["La", 0.9496, 0.852, 0.9304], ["O", 0.3397, 0.148, 0.9644], ["La", 0.8458, 0.3171, 0.8579], ["La", 0.3265, 0.0726, 0.7186], ["O", 0.8531, 0.9884, 0.8993], ["La", 0.3861, 0.1286, 0.8747], ["La", 0.2087, 0.495, 0.6607], ["O", 0.8731, 0.5602, 0.6836], ["Ga", 0.7099, 0.8109, 0.8781], ["La", 0.7281, 0.1183, 0.7618], ["Ga", 0.0217, 0.0687, 0.8777], ["La", 0.9306, 0.8607, 0.7529], ["O", 0.3422, 0.684, 0.6284], ["La", 0.3813, 0.7546, 0.7378], ["O", 0.3264, 0.6647, 0.9654], ["O", 0.7155, 0.6818, 0.9062], ["La", 0.5302, 0.9103, 0.8455], ["O", 0.7459, 0.0693, 0.8118], ["O", 0.9959, 0.5066, 0.9643], ["O", 0.4834, 0.0267, 0.7484], ["O", 0.6584, 0.8278, 0.6298], ["O", 0.4982, 0.0325, 0.6249], ["O", 0.5544, 0.836, 0.8957], ["O", 0.5106, 0.4053, 0.681], ["La", 0.5309, 0.4947, 0.7268], ["O", 0.9969, 0.6831, 0.907], ["La", 0.6973, 0.0725, 0.9253], ["La", 0.4838, 0.9012, 0.6629], ["O", 0.337, 0.649, 0.8478], ["La", 0.1871, 0.3616, 0.7558], ["La", 0.3654, 0.0358, 0.7936], ["La", 0.8808, 0.6898, 0.8399], ["O", 0.8621, 0.8579, 0.6952], ["O", 0.666, 0.3285, 0.9641], ["O", 0.754, 0.5953, 0.751], ["O", 0.9716, 0.1168, 0.7623], ["O", 0.6053, 0.1224, 0.8682], ["O", 0.017, 0.9493, 0.8485], ["Ga", 0.1552, 0.5137, 0.9486], ["O", 0.0095, 0.4956, 0.6297], ["O", 0.4797, 0.4796, 0.6265], ["O", 0.8495, 0.3654, 0.7496], ["O", 0.382, 0.226, 0.8281], ["La", 0.662, 0.6289, 0.6582], ["O", 0.4948, 0.1222, 0.6798], ["La", 0.5929, 0.73, 0.7938], ["O", 0.8463, 0.8373, 0.7981], ["O", 0.1756, 0.9492, 0.7627], ["O", 0.5476, 0.5348, 0.8204]]}, "structure_after_r2scan": {"lattice_angstrom": [[9.228, 5.328, 0.0], [-9.228, 5.328, 0.0], [0.0, 0.0, 46.293]], "sites_fractional": [["Si", 0.0028, 0.4999, 0.5945], ["Si", 0.1684, 0.8353, 0.5918], ["Si", 0.9967, 0.9927, 0.5926], ["Si", 0.1642, 0.3294, 0.5933], ["Si", 0.3347, 0.673, 0.5933], ["Si", 0.3307, 0.1646, 0.5809], ["Si", 0.4926, 0.4982, 0.592], ["Si", 0.6658, 0.8338, 0.5943], ["Si", 0.5025, 0.0084, 0.5904], ["Si", 0.6677, 0.3362, 0.5913], ["Si", 0.8369, 0.6671, 0.5922], ["Si", 0.8327, 0.1659, 0.5935], ["C", 0.1669, 0.6675, 0.5792], ["C", 0.3329, 0.9994, 0.5762], ["C", 0.1629, 0.1639, 0.5782], ["C", 0.3289, 0.5007, 0.5792], ["C", 0.5016, 0.8375, 0.5791], ["C", 0.4985, 0.3339, 0.5775], ["C", 0.6651, 0.6651, 0.5798], ["C", 0.8326, 0.9988, 0.5794], ["C", 0.6702, 0.1711, 0.5779], ["C", 0.8359, 0.5005, 0.5789], ["C", 0.0009, 0.8323, 0.5778], ["C", 0.0001, 0.3321, 0.5795], ["Si", 0.1659, 0.6659, 0.5383], ["Si", 0.333, 0.9986, 0.5358], ["Si", 0.1645, 0.1661, 0.5366], ["Si", 0.3319, 0.5009, 0.5382], ["Si", 0.5009, 0.8339, 0.5382], ["Si", 0.5008, 0.3343, 0.5363], ["Si", 0.6663, 0.667, 0.5385], ["Si", 0.8324, 0.9991, 0.5384], ["Si", 0.6687, 0.1677, 0.5376], ["Si", 0.8349, 0.5, 0.5381], ["Si", 0.9994, 0.8323, 0.5376], ["Si", 0.0, 0.3337, 0.5385], ["C", 0.1667, 0.5, 0.5241], ["C", 0.3333, 0.8333, 0.5241], ["C", 0.1667, 1.0, 0.5241], ["C", 0.3333, 0.3333, 0.5241], ["C", 0.5, 0.6667, 0.5241], ["C", 0.5, 0.1667, 0.5241], ["C", 0.6667, 0.5, 0.5241], ["C", 0.8333, 0.8333, 0.5241], ["C", 0.6667, 1.0, 0.5241], ["C", 0.8333, 0.3333, 0.5241], ["C", 0.0, 0.6667, 0.5241], ["C", 0.0, 0.1667, 0.5241], ["Si", 0.1667, 0.5, 0.4832], ["Si", 0.3333, 0.8333, 0.4832], ["Si", 0.1667, 1.0, 0.4832], ["Si", 0.3333, 0.3333, 0.4832], ["Si", 0.5, 0.6667, 0.4832], ["Si", 0.5, 0.1667, 0.4832], ["Si", 0.6667, 0.5, 0.4832], ["Si", 0.8333, 0.8333, 0.4832], ["Si", 0.6667, 1.0, 0.4832], ["Si", 0.8333, 0.3333, 0.4832], ["Si", 0.0, 0.6667, 0.4832], ["Si", 0.0, 0.1667, 0.4832], ["C", 0.1667, 0.6667, 0.4696], ["C", 0.3333, 0.0, 0.4696], ["C", 0.1667, 0.1667, 0.4696], ["C", 0.3333, 0.5, 0.4696], ["C", 0.5, 0.8333, 0.4696], ["C", 0.5, 0.3333, 0.4696], ["C", 0.6667, 0.6667, 0.4696], ["C", 0.8333, 0.0, 0.4696], ["C", 0.6667, 0.1667, 0.4696], ["C", 0.8333, 0.5, 0.4696], ["C", 0.0, 0.8333, 0.4696], ["C", 0.0, 0.3333, 0.4696], ["Si", 0.1667, 0.6667, 0.4288], ["Si", 0.3333, 0.0, 0.4288], ["Si", 0.1667, 0.1667, 0.4288], ["Si", 0.3333, 0.5, 0.4288], ["Si", 0.5, 0.8333, 0.4288], ["Si", 0.5, 0.3333, 0.4288], ["Si", 0.6667, 0.6667, 0.4288], ["Si", 0.8333, 0.0, 0.4288], ["Si", 0.6667, 0.1667, 0.4288], ["Si", 0.8333, 0.5, 0.4288], ["Si", 0.0, 0.8333, 0.4288], ["Si", 0.0, 0.3333, 0.4288], ["C", 1.0, 0.5, 0.4153], ["C", 0.1667, 0.8333, 0.4153], ["C", 0.0, 0.0, 0.4153], ["C", 0.1667, 0.3333, 0.4153], ["C", 0.3333, 0.6667, 0.4153], ["C", 0.3333, 0.1667, 0.4153], ["C", 0.5, 0.5, 0.4153], ["C", 0.6667, 0.8333, 0.4153], ["C", 0.5, 1.0, 0.4153], ["C", 0.6667, 0.3333, 0.4153], ["C", 0.8333, 0.6667, 0.4153], ["C", 0.8333, 0.1667, 0.4153], ["Si", 1.0, 0.5, 0.3744], ["Si", 0.1667, 0.8333, 0.3744], ["Si", 0.0, 0.0, 0.3744], ["Si", 0.1667, 0.3333, 0.3744], ["Si", 0.3333, 0.6667, 0.3744], ["Si", 0.3333, 0.1667, 0.3744], ["Si", 0.5, 0.5, 0.3744], ["Si", 0.6667, 0.8333, 0.3744], ["Si", 0.5, 1.0, 0.3744], ["Si", 0.6667, 0.3333, 0.3744], ["Si", 0.8333, 0.6667, 0.3744], ["Si", 0.8333, 0.1667, 0.3744], ["C", 0.1667, 0.6667, 0.3608], ["C", 0.3333, 0.0, 0.3608], ["C", 0.1667, 0.1667, 0.3608], ["C", 0.3333, 0.5, 0.3608], ["C", 0.5, 0.8333, 0.3608], ["C", 0.5, 0.3333, 0.3608], ["C", 0.6667, 0.6667, 0.3608], ["C", 0.8333, 0.0, 0.3608], ["C", 0.6667, 0.1667, 0.3608], ["C", 0.8333, 0.5, 0.3608], ["C", 0.0, 0.8333, 0.3608], ["C", 0.0, 0.3333, 0.3608], ["H", 0.1667, 0.6667, 0.3377], ["H", 0.3333, 0.0, 0.3377], ["H", 0.1667, 0.1667, 0.3377], ["H", 0.3333, 0.5, 0.3377], ["H", 0.5, 0.8333, 0.3377], ["H", 0.5, 0.3333, 0.3377], ["H", 0.6667, 0.6667, 0.3377], ["H", 0.8333, 0.0, 0.3377], ["H", 0.6667, 0.1667, 0.3377], ["H", 0.8333, 0.5, 0.3377], ["H", 0.0, 0.8333, 0.3377], ["H", 0.0, 0.3333, 0.3377], ["Si", 0.9973, 0.4993, 0.0005], ["Si", 0.165, 0.8318, 0.0008], ["Si", 0.0048, 0.0064, 0.9995], ["Si", 0.1649, 0.3368, 0.0018], ["Si", 0.3356, 0.6687, 0.0011], ["Si", 0.3365, 0.1632, 0.0006], ["Si", 0.4952, 0.4931, 0.9993], ["Si", 0.6681, 0.8335, 0.9983], ["Si", 0.5046, 0.9996, 0.0017], ["Si", 0.6664, 0.3294, 0.9988], ["Si", 0.8312, 0.6644, 0.9997], ["Si", 0.8343, 0.1662, 0.0], ["C", 0.1661, 0.6659, 0.0136], ["C", 0.334, 0.9971, 0.0141], ["C", 0.1717, 0.1708, 0.0133], ["C", 0.3341, 0.501, 0.0141], ["C", 0.5028, 0.8329, 0.0138], ["C", 0.5007, 0.3308, 0.0132], ["C", 0.6636, 0.6638, 0.0122], ["C", 0.8346, 0.999, 0.013], ["C", 0.6682, 0.1664, 0.0141], ["C", 0.8317, 0.4985, 0.0133], ["C", 0.9992, 0.8341, 0.013], ["C", 0.9983, 0.3339, 0.0143], ["Si", 0.1663, 0.6664, 0.0544], ["Si", 0.3335, 0.9995, 0.0547], ["Si", 0.1678, 0.1676, 0.0544], ["Si", 0.3338, 0.5003, 0.0546], ["Si", 0.5009, 0.8331, 0.0545], ["Si", 0.5002, 0.333, 0.0541], ["Si", 0.6658, 0.6662, 0.0536], ["Si", 0.8331, 0.9992, 0.0539], ["Si", 0.6671, 0.1669, 0.0544], ["Si", 0.8328, 0.4993, 0.0541], ["Si", 0.9994, 0.8333, 0.054], ["Si", 0.9992, 0.3333, 0.0547], ["C", 0.1667, 0.5, 0.0679], ["C", 0.3333, 0.8333, 0.0679], ["C", 0.1667, 1.0, 0.0679], ["C", 0.3333, 0.3333, 0.0679], ["C", 0.5, 0.6667, 0.0679], ["C", 0.5, 0.1667, 0.0679], ["C", 0.6667, 0.5, 0.0679], ["C", 0.8333, 0.8333, 0.0679], ["C", 0.6667, 1.0, 0.0679], ["C", 0.8333, 0.3333, 0.0679], ["C", 0.0, 0.6667, 0.0679], ["C", 0.0, 0.1667, 0.0679], ["Si", 0.1667, 0.5, 0.1088], ["Si", 0.3333, 0.8333, 0.1088], ["Si", 0.1667, 1.0, 0.1088], ["Si", 0.3333, 0.3333, 0.1088], ["Si", 0.5, 0.6667, 0.1088], ["Si", 0.5, 0.1667, 0.1088], ["Si", 0.6667, 0.5, 0.1088], ["Si", 0.8333, 0.8333, 0.1088], ["Si", 0.6667, 1.0, 0.1088], ["Si", 0.8333, 0.3333, 0.1088], ["Si", 0.0, 0.6667, 0.1088], ["Si", 0.0, 0.1667, 0.1088], ["C", 0.1667, 0.6667, 0.1224], ["C", 0.3333, 0.0, 0.1224], ["C", 0.1667, 0.1667, 0.1224], ["C", 0.3333, 0.5, 0.1224], ["C", 0.5, 0.8333, 0.1224], ["C", 0.5, 0.3333, 0.1224], ["C", 0.6667, 0.6667, 0.1224], ["C", 0.8333, 0.0, 0.1224], ["C", 0.6667, 0.1667, 0.1224], ["C", 0.8333, 0.5, 0.1224], ["C", 0.0, 0.8333, 0.1224], ["C", 0.0, 0.3333, 0.1224], ["Si", 0.1667, 0.6667, 0.1632], ["Si", 0.3333, 0.0, 0.1632], ["Si", 0.1667, 0.1667, 0.1632], ["Si", 0.3333, 0.5, 0.1632], ["Si", 0.5, 0.8333, 0.1632], ["Si", 0.5, 0.3333, 0.1632], ["Si", 0.6667, 0.6667, 0.1632], ["Si", 0.8333, 0.0, 0.1632], ["Si", 0.6667, 0.1667, 0.1632], ["Si", 0.8333, 0.5, 0.1632], ["Si", 0.0, 0.8333, 0.1632], ["Si", 0.0, 0.3333, 0.1632], ["C", 1.0, 0.5, 0.1767], ["C", 0.1667, 0.8333, 0.1767], ["C", 0.0, 0.0, 0.1767], ["C", 0.1667, 0.3333, 0.1767], ["C", 0.3333, 0.6667, 0.1767], ["C", 0.3333, 0.1667, 0.1767], ["C", 0.5, 0.5, 0.1767], ["C", 0.6667, 0.8333, 0.1767], ["C", 0.5, 1.0, 0.1767], ["C", 0.6667, 0.3333, 0.1767], ["C", 0.8333, 0.6667, 0.1767], ["C", 0.8333, 0.1667, 0.1767], ["Si", 1.0, 0.5, 0.2176], ["Si", 0.1667, 0.8333, 0.2176], ["Si", 0.0, 0.0, 0.2176], ["Si", 0.1667, 0.3333, 0.2176], ["Si", 0.3333, 0.6667, 0.2176], ["Si", 0.3333, 0.1667, 0.2176], ["Si", 0.5, 0.5, 0.2176], ["Si", 0.6667, 0.8333, 0.2176], ["Si", 0.5, 1.0, 0.2176], ["Si", 0.6667, 0.3333, 0.2176], ["Si", 0.8333, 0.6667, 0.2176], ["Si", 0.8333, 0.1667, 0.2176], ["C", 0.1667, 0.6667, 0.2312], ["C", 0.3333, 0.0, 0.2312], ["C", 0.1667, 0.1667, 0.2312], ["C", 0.3333, 0.5, 0.2312], ["C", 0.5, 0.8333, 0.2312], ["C", 0.5, 0.3333, 0.2312], ["C", 0.6667, 0.6667, 0.2312], ["C", 0.8333, 0.0, 0.2312], ["C", 0.6667, 0.1667, 0.2312], ["C", 0.8333, 0.5, 0.2312], ["C", 0.0, 0.8333, 0.2312], ["C", 0.0, 0.3333, 0.2312], ["H", 0.1667, 0.6667, 0.2543], ["H", 0.3333, 0.0, 0.2543], ["H", 0.1667, 0.1667, 0.2543], ["H", 0.3333, 0.5, 0.2543], ["H", 0.5, 0.8333, 0.2543], ["H", 0.5, 0.3333, 0.2543], ["H", 0.6667, 0.6667, 0.2543], ["H", 0.8333, 0.0, 0.2543], ["H", 0.6667, 0.1667, 0.2543], ["H", 0.8333, 0.5, 0.2543], ["H", 0.0, 0.8333, 0.2543], ["H", 0.0, 0.3333, 0.2543], ["O", 0.3237, 0.9231, 0.8417], ["La", 0.0265, 0.5241, 0.7174], ["La", 0.7988, 0.4803, 0.9285], ["O", 0.3687, 0.9566, 0.9117], ["La", 0.9653, 0.1029, 0.6643], ["Ga", 0.5737, 0.3719, 0.8226], ["O", 0.6608, 0.832, 0.9627], ["Ga", 0.795, 0.4579, 0.7734], ["O", 0.1702, 0.8395, 0.9648], ["O", 0.6893, 0.8593, 0.7457], ["O", 0.2246, 0.7809, 0.7001], ["La", 0.3968, 0.2059, 0.6484], ["O", 0.2423, 0.5242, 0.9137], ["O", 0.1633, 0.3761, 0.8059], ["O", 0.7062, 0.4105, 0.852], ["O", 0.8258, 0.1625, 0.6288], ["O", 0.055, 0.2232, 0.8589], ["O", 0.3981, 0.3503, 0.8932], ["O", 0.9952, 0.3343, 0.6819], ["O", 0.6508, 0.3437, 0.6261], ["La", 0.9745, 0.084, 0.8123], ["O", 0.4723, 0.4725, 0.9638], ["O", 0.16, 0.0557, 0.8996], ["La", 0.2135, 0.707, 0.887], ["O", 0.4435, 0.5611, 0.7588], ["O", 0.1622, 0.3047, 0.6285], ["O", 0.7324, 0.032, 0.69], ["La", 0.2566, 0.2609, 0.9339], ["O", 0.436, 0.8125, 0.7929], ["Ga", 0.3422, 0.9786, 0.9493], ["O", 0.0297, 0.5704, 0.853], ["O", 0.1589, 0.3526, 0.9662], ["Ga", 0.7116, 0.8651, 0.7059], ["O", 0.6226, 0.3079, 0.7896], ["O", 0.8314, 0.6611, 0.9645], ["O", 0.1921, 0.8603, 0.6261], ["O", 0.1727, 0.5855, 0.7592], ["O", 0.5374, 0.7139, 0.6921], ["La", 0.1762, 0.613, 0.8083], ["La", 0.3165, 0.4168, 0.851], ["La", 0.0434, 0.7974, 0.6636], ["O", 0.8302, 0.3034, 0.9059], ["O", 0.0023, 0.9866, 0.6273], ["La", 0.5148, 0.65, 0.9311], ["O", 0.2441, 0.4988, 0.7112], ["O", 0.8353, 0.1671, 0.9654], ["O", 0.0285, 0.0291, 0.9648], ["O", 0.3517, 0.2543, 0.744], ["O", 0.5047, 0.9969, 0.966], ["O", 0.9269, 0.5727, 0.8001], ["La", 0.7898, 0.3242, 0.6619], ["O", 0.1866, 0.0667, 0.6788], ["O", 0.8492, 0.6742, 0.6272], ["La", 0.9765, 0.8502, 0.933], ["O", 0.3407, 0.145, 0.9643], ["La", 0.8505, 0.3045, 0.8586], ["La", 0.3228, 0.0473, 0.7172], ["O", 0.8703, 0.005, 0.908], ["La", 0.4065, 0.1309, 0.8751], ["La", 0.2272, 0.4939, 0.6606], ["O", 0.8757, 0.5555, 0.6846], ["Ga", 0.752, 0.8344, 0.8864], ["La", 0.7338, 0.1051, 0.7587], ["Ga", 0.0179, 0.0699, 0.8811], ["La", 0.9387, 0.8523, 0.7521], ["O", 0.344, 0.6856, 0.6287], ["La", 0.3878, 0.7388, 0.7366], ["O", 0.3325, 0.6655, 0.9653], ["O", 0.7381, 0.6783, 0.9053], ["La", 0.5308, 0.8999, 0.8426], ["O", 0.7531, 0.061, 0.8101], ["O", 0.001, 0.5046, 0.9643], ["O", 0.4876, 0.0163, 0.7483], ["O", 0.6588, 0.829, 0.6297], ["O", 0.4946, 0.0365, 0.6244], ["O", 0.5777, 0.8237, 0.8897], ["O", 0.5086, 0.3965, 0.6805], ["La", 0.5419, 0.4616, 0.7277], ["O", 0.0175, 0.6785, 0.9093], ["La", 0.6972, 0.0739, 0.9285], ["La", 0.5092, 0.9076, 0.6602], ["O", 0.3385, 0.6396, 0.8478], ["La", 0.197, 0.352, 0.7558], ["La", 0.377, 0.0419, 0.7917], ["La", 0.8687, 0.6566, 0.8408], ["O", 0.8693, 0.8499, 0.6948], ["O", 0.6664, 0.3239, 0.9638], ["O", 0.7649, 0.5903, 0.7525], ["O", 0.977, 0.1099, 0.7623], ["O", 0.6126, 0.1096, 0.867], ["O", 0.8972, 0.9014, 0.8578], ["Ga", 0.163, 0.514, 0.9491], ["O", 0.0085, 0.4955, 0.6296], ["O", 0.4722, 0.4757, 0.6268], ["O", 0.8468, 0.353, 0.7491], ["O", 0.3825, 0.2294, 0.829], ["La", 0.6568, 0.6207, 0.6574], ["O", 0.4967, 0.1145, 0.68], ["La", 0.6036, 0.7171, 0.7911], ["O", 0.8608, 0.832, 0.7985], ["O", 0.1778, 0.9369, 0.7648], ["O", 0.5808, 0.5487, 0.8249]]}, "definitions": "The barrier for holes is the channel's valence edge less the insulator's, and that for electrons is the insulator's conduction edge less the channel's. By our own rule, the glass's valence edge passes over one filled level for every 20 anions, which in oxides usually puts it 0.2 to 0.7 eV under the highest, and with nitrogen can put it further. Its conduction edge passes over up to as many empty levels that are spread over fewer than ten atoms.", "run_times": ["r²SCAN and HSE06 on the channel's crystal (8 atoms): 8 s on 16 vCPUs (Intel Xeon).", "melt, quench and vibrations of the glass with PET-MAD, 6 runs (100 atoms): 1,781 to 2,441 s each on 4 vCPUs (AMD EPYC).", "r²SCAN relaxation of the glass in the DFT code, 6 runs (100 atoms): 227 to 1,000 s each on 16 vCPUs (AMD EPYC, Intel Xeon).", "levels of the glass in the DFT code, once with HSE06 and twice with dielectric-dependent PBE0, 6 runs (100 atoms): 299 to 609 s each on 16 vCPUs (AMD EPYC).", "melt and quench of the insulator on the channel with PET-MAD, 10 runs (270 atoms): 786 to 2,167 s each on 16 vCPUs (AMD EPYC, Intel Xeon).", "r²SCAN relaxation of the stack in the DFT code, 10 runs (366 atoms): 319 to 1,070 s each on 16 vCPUs (AMD EPYC, Intel Xeon)."]}